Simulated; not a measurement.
{"formula": "Hf5Sn4", "space_group": "P6_3/mcm", "property": "electric field gradients and quadrupole couplings", "method": {"name": "r²SCAN", "program": "dft", "known_error": "In our tests on 74 crystals, 83 quadrupole couplings of various elements lay typically 10% from the measured ones, and within 25% four times in five, though small ones can be far off."}, "notes": ["The gradients are for atoms at rest. Vzz is the tensor's principal value of largest size. A coupling is the size of eQVzz/h, for the isotope's tabulated quadrupole moment Q (Stone, IAEA, INDC(NDS)-0833, 2021). A site's number counts its element's sites in the structure's order.", "Spin–orbit coupling is left out, which can move the gradients at and beside Hf and Sn. In our tests it moved some heavy elements' by next to nothing, and Bi's in Bi₂Se₃ by over half."], "caution": "Some of these results are doubtful; see the notes after them.", "structure": {"cell": {"a": 8.732, "c": 5.883}, "sites": [["Hf", "4d", "1/3", "2/3", 0], ["Hf", "6g", 0.2815, 0, 0.25], ["Sn", "2b", 0, 0, 0], ["Sn", "6g", 0.6127, 0, 0.25]], "relaxed_in": "r²SCAN", "starting_structure": "a calculated one from the Materials Project"}, "values": {"sites": {"Hf1": {"Vzz_1e21_V_per_m2": -4.4, "asymmetry": 0.0, "Vzz_axis": "along c (towards a neighbouring Hf)", "isotope": "177Hf", "quadrupole_coupling_size_MHz": 359, "highest_NQR_line_MHz": 76.9}, "Hf2": {"Vzz_1e21_V_per_m2": 4.86, "asymmetry": 0.87, "Vzz_axis": "along c", "isotope": "177Hf", "quadrupole_coupling_size_MHz": 396, "highest_NQR_line_MHz": 78.1}, "Sn1": {"Vzz_1e21_V_per_m2": 18.7, "asymmetry": 0.0}, "Sn2": {"Vzz_1e21_V_per_m2": 5.12, "asymmetry": 0.8}}}, "ground_state": {"method": "r²SCAN", "program": "dft", "energy_above_hull_meV_per_atom": 0, "magnetic_order": "none"}, "notes_on_the_results": {"notes": ["At Hf1, a coarser mesh of k-points changes the gradient by 6%.", "At Sn1 and Sn2, a coarser mesh of k-points may change the gradient by up to a quarter, or by 0.04 × 10²¹ V/m² where it is small.", "Where the asymmetry is near 1, Vzz's sign and axis say little.", "The remaining notes are on the crystal's structure and ground state.", "Learned potentials relaxed some other structures of this formula and put them higher, and DFT didn't calculate them, so one may still be lower."]}, "run_times": {"this_property": ["r²SCAN single point with electric field gradients, 2 runs (18 atoms): 18 s (324 k-points) and 27 s (704 k-points) on 16 vCPUs (AMD EPYC)."]}}